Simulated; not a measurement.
{"fragment": "NiCp(NO)", "formula": "NiC5H5NO", "abbreviations": {"Cp": "cyclopentadienyl, C5H5"}, "face": "NiAl(110)", "about": "Part of a network of reactions for the thermal atomic layer deposition of NiAl on itself. The slab was cut from the crystal at rev-vdW-DF2's lattice (a = 2.881 Å), and is 6.2 Å thick, with its lowest 50% of atoms held and Al and Ni outermost. In rev-vdW-DF2 it had the lowest surface energy of 8 endings of 5 low-index faces that aren't polar, each in its smallest cell, at chemical potentials midway between those of the film's equilibria with its two neighbouring solids. In rev-vdW-DF2's tests of this slab with Cl, CO and an adatom, a finer k-mesh than the energies' moved an energy of adsorption by up to 0.02 eV (1.2%), a wider cell (where the site was the same) by 0.01 eV (1.1%), and more held layers by 0.04 eV (2.9%), where the percentages are of those energies' mean size.", "method": "Plane-wave PAW DFT. rev-vdW-DF2 made the structures and vibrations, from starts that learned potentials proposed, and r²SCAN+rVV10, optB88-vdW and RPBE are single points on those structures. optB88-vdW is close kin to rev-vdW-DF2, so their agreement shows little, and RPBE has no dispersion, so it binds large fragments too weakly. A star marks what is adsorbed. Each fragment is alone in its cell on a clean face, where a film that grows is crowded and rough. Energies are electronic, with no zero-point energy unless they say so. The slab is Al32Ni32, with its lowest 32 atoms held, in a cell of 0.94 nm² by 22.5 Å, with a dipole correction. Its k-mesh is 2×2 shifted for structures and 3×3 for energies, which are extrapolated from a Gaussian smearing of 0.2 eV. Each energy had a search for lower electronic states. rev-vdW-DF2's also tested for a magnet, and the other methods have spin only where it found one. Free molecules and solids were relaxed in rev-vdW-DF2 too, in cells and meshes of their own, and each method has one cutoff for them and the slab. Atoms count as bonded within 1.22 times the sum of their covalent radii plus 0.1 Å, and hollows of different stacking aren't told apart. Wavenumbers are with the slab held still, so by the reduced mass the stretch of a bond to one of its atoms is too low, by up to about half where that atom is much the lighter.", "search": "The learned potential PET-MAD relaxed 112 starts, which were made by bringing the free molecule down onto the face, and as that could put its centre on the slab, 72 more that were docked. It then tried 96 changes to the lowest. Another learned potential relaxed 144 more starts. DFT relaxed 5 of the proposed structures.", "known_errors": ["Against 9 binding energies of H, O and small molecules on Ru, Rh and Ir, derived from measurements, the mean absolute error was 0.33 eV (29% of the mean size) in rev-vdW-DF2, 0.49 (43%) in r²SCAN+rVV10, 0.33 (29%) in optB88-vdW and 0.29 (25%) in RPBE. In rev-vdW-DF2, all of them were too strong. RPBE's error is mostly that of NH₃ and two alkanes, which it binds too weakly or not at all. In rev-vdW-DF2, 7 differences between them of over 0.2 eV (0.61 on average) were 25% off, and 100% had the right sign. So rev-vdW-DF2 missed our pass mark (0.2 eV and 25%, with differences under 50% off and 85% right in sign). Trends between faces are barely tested. No measured case had a halogen, a precursor or a large ligand, or was on Mo or a compound.", "In all 26 whole reactions that were checked against tabulated enthalpies (of metal halides, carbonyls and RuO₄), all four methods put the way from the gaseous precursor to the film too far uphill, by a mean 1.6 to 1.9 eV a molecule (47% to 57% of the mean size). Their spread doesn't show this error, and how it's shared among the steps is unknown.", "A random 75 early fragments were searched again, about three times as hard and from another seed. In rev-vdW-DF2 that found a state over 0.1 eV lower (3% of a mean formation energy) in 6 of them, by at most 0.8 eV. The larger ones among them had had about 50 to 65 starts on PET-MAD, where later ones have 112."], "adsorption_energy_eV": {"reaction": "NiCp(NO)(g) → NiCp(NO)*", "rev-vdW-DF2": -2.1, "r²SCAN+rVV10": -2.5, "optB88-vdW": -2.23, "RPBE": -0.57, "range": "1.93 eV, 104% of their mean size (0.40 eV without RPBE)", "signs": "agree"}, "formation_energy_eV": {"reaction": "Ni(solid) + 5 CH4(g) + NH3(g) + H2O(g) → NiCp(NO)* + 10 H2(g)", "rev-vdW-DF2": 7.09, "r²SCAN+rVV10": 7.89, "optB88-vdW": 6.89, "RPBE": 9.02, "range": "2.13 eV, 28% of their mean size (1.00 eV without RPBE)", "signs": "agree"}, "desorption": {"about": "Whole, by detailed balance with an ideal gas, assuming that every collision sticks with no barrier, on 15 sites a nm². It may react sooner. The adsorbate's atoms vibrate harmonically on a rigid slab, with imaginary modes and those under 50 cm⁻¹ raised to that, which understates the entropy of what is loosely bound.", "°C": [200, 300, 400], "rev-vdW-DF2_zero_point_change_on_adsorbing_eV": -0.01, "free_energy_of_adsorption_at_10_Pa_eV": {"rev-vdW-DF2": [-0.77, -0.49, -0.22], "r²SCAN+rVV10": [-1.17, -0.9, -0.62], "optB88-vdW": [-0.9, -0.62, -0.35], "RPBE": [0.76, 1.04, 1.31]}, "log10_rate_constant_per_s": {"rev-vdW-DF2": [-4.4, -0.6, 2.1], "r²SCAN+rVV10": [-8.6, -4.1, -0.9], "optB88-vdW": [-5.7, -1.7, 1.1], "RPBE": [11.9, 12.9, 13.5], "range": [20.5, 17.0, 14.4], "range_without_RPBE": [4.2, 3.5, 3.0]}}, "in_rev-vdW-DF2": {"bonded": "Ni to 1 Al and 2 Ni; N to 2 Al and 1 Ni; O to 1 Al", "bonds_to_the_slab_Å": {"Ni1–Ni(s)": [2.44, 2.66], "Ni1–Al(s)": [2.52], "N12–Ni(s)": [1.88], "N12–Al(s)": [1.89, 2.41], "O13–Al(s)": [1.84]}, "own_bonds_Å": {"Ni1–C2": 2.14, "Ni1–C4": 2.09, "C2–C4": 1.44, "Ni1–C6": 2.1, "C4–C6": 1.42, "Ni1–C8": 2.11, "C6–C8": 1.44, "Ni1–C10": 2.17, "C2–C10": 1.41, "C8–C10": 1.44, "Ni1–N12": 1.84, "N12–O13": 1.42}, "bader_charge_e": -1.62, "bader_charges_e": {"Ni1": 0.27, "C2": -0.08, "C4": -0.1, "C6": -0.1, "C8": -0.15, "C10": -0.09, "N12": -0.84, "O13": -0.86}, "work_function_eV": {"clean": 4.89, "with_it": 4.35}, "d_band_centre_of_the_bonded_atoms_when_clean_eV": -1.53, "largest_move_of_a_slab_atom_Å": 0.18, "wavenumbers_cm-1": "39 45 75 116 139 150 183 264 294 336 381 443 523 557 574 684 780 786 810 813 827 831 880 886 981 1002 1038 1041 1105 1245 1322 1326 1395 1421 3112 3134 3140 3147 3157", "poses_and_their_eV_above_it_on_the_structures_mesh": [["Ni to 1 Al and 2 Ni; N to 2 Al and 1 Ni; O to 1 Al", 0.0], ["Ni to 1 Al and 1 Ni; N to 1 Al and 1 Ni; O to 1 Al and 1 Ni", 0.08]], "structure_Å": "Ni1 0.00 0.00 1.88; C2 -0.46 -0.53 3.90; H3 -0.58 -1.57 4.21; C4 0.80 0.16 3.81; H5 1.78 -0.25 4.07; C6 0.56 1.46 3.28; H7 1.30 2.23 3.10; C8 -0.85 1.56 3.02; H9 -1.37 2.44 2.66; C10 -1.47 0.33 3.45; H11 -2.53 0.10 3.37; N12 0.72 -1.54 1.17; O13 0.48 -2.81 1.76; Al(s) -1.29 1.14 0.04; Ni(s) -0.52 -1.17 -0.19; Ni(s) 1.25 1.17 -0.15; Al(s) 2.20 -1.26 0.03; Al(s) 0.40 -3.70 0.15"}, "run_times": ["a search for a fragment's poses with the learned potential PET-MAD (77 atoms): 997 s on 16 vCPUs (AMD EPYC).", "relaxations with a learned potential, and not DFT (77 atoms): 26 s on one shared H100.", "rev-vdW-DF2 relaxation of a slab, 6 runs (64 to 77 atoms): 23 to 253 s each on 16 vCPUs (AMD EPYC).", "rev-vdW-DF2 single point on a slab, with a search for lower electronic states, 4 runs (64 to 77 atoms): 11 to 215 s each on 16 vCPUs (AMD EPYC).", "r²SCAN+rVV10 single point on a slab, with a search for lower electronic states, 2 runs (64 to 77 atoms): 71 to 106 s each on 16 vCPUs (AMD EPYC).", "optB88-vdW single point on a slab, with a search for lower electronic states, 2 runs (64 to 77 atoms): 18 to 34 s each on 16 vCPUs (AMD EPYC).", "RPBE single point on a slab, with a search for lower electronic states, 2 runs (64 to 77 atoms): 17 to 24 s each on 16 vCPUs (AMD EPYC).", "rev-vdW-DF2 force constants of an adsorbate by finite differences in the DFT code, 3 runs (77 atoms): 272 to 383 s each on 16 vCPUs (AMD EPYC)."]}